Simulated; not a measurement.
{"film": "amorphous InGaZnO₄", "defect": "one added H", "method": "Plane-wave PAW DFT in VASP 6.6.1, with the potentials In_d, Ga_d_GW, Zn, O and H, at 450 eV, in a periodic amorphous cell of about 72 metal atoms, made self-consistent at the one k-point (¼, ¼, ¼). Each run begins with a rough one in PBEsol, which in a charged cell gives a BRMIX warning, as it starts from neutral atoms. Every run is a single point at a structure that r²SCAN relaxed in our DFT code, in a cell that a learned potential had quenched. A defect's structure is a minimum from a search about one site. It needn't be the lowest there, nor its charge the stable one. The cell has one defect for about 100 O, and a uniform background cancels any charge. Its O are matched to the perfect film's by the least movement, which also names any vacant site, and a distance from the defect is from the nearest of that site and its H. r²SCAN and LAK are meta-GGAs, and HSE06 is a screened hybrid. A shift is a core electron's binding energy, as XPS sees it, less its element's mean in the perfect cell. An initial-state shift has no hole, and is that of the depth of r²SCAN's 1s level, for the metals too. A shift with the hole comes from the cost in total energy of taking an electron from one atom's O 1s, In 3d, Ga 2p or Zn 2p shell and out of the cell, while the valence electrons relax, without spin, and the atoms and the other core electrons are held. That cost less the 1s level's depth is set against its mean over eight O, or two atoms of that metal, drawn at random from the perfect cell, and the difference is added to the initial-state shift. A defect's cell is aligned with the perfect one on the levels of the half of the atoms that lie furthest from the defect. The atoms described are any hydroxyl's O, the nearest metal to any H on metal and, where electrons are trapped, the nearby metal or pair of metals whose spheres gain most s electrons in r²SCAN. Beside an H, those must also match the metals that hold the electrons in our DFT code. If that leaves no O or no metal, the most changed one is added, which is that within 4 Å whose 1s level the defect moves most, up or down. In, Ga and Zn count as bonded to O within 2.65, 2.35 and 2.5 Å, and to H within 2.45, 2.2 and 2.25, and H to O within 1.3.", "film's_making": "The film is modelled by 8 cubic, periodic and stoichiometric cells of 168 atoms, with no surface and no hydrogen of their own. A learned potential cooled each from a melt, at 10 K/ps from 1,900 to 700 K, at no pressure. r²SCAN relaxed the cells to zero pressure, though a cube keeps a shear stress of about 1 GPa, and aged them: it put a vacancy (neutral, and +2) or a proton at each O, or a hydride beside each metal atom, relaxed, undid that and relaxed again, and kept any form that was over 0.04 eV lower with no O–O or metal–metal bond. A wider search can still find lower ones. A sputtered or ALD film isn't made so, and its structure may differ.", "known_errors": "An initial-state shift can have the wrong sign beside a defect: in our first 450 or so defects, r²SCAN's hole added 0.4 to 1.0 eV at a hydroxyl, and took 0.3 to 1.0 eV from a metal with trapped electrons, 0.2 ± 0.1 from a hydride's metal and 0.1 ± 0.2 from an O beside a vacancy. Beside a charged defect that was alone, with no free carriers, the shifts would be roughly 0.2 eV higher for each positive charge and lower for each negative one, which can be 100% of them, and that isn't added. The few drawn atoms leave the zero of the shifts with a hole unsure by about 0.04 eV, or 8% of a shift of 0.5 eV. In five defects' cells, a cutoff of 600 eV or four k-points moved r²SCAN's shifts by at most 0.01 eV, or 2% of their mean size. Between gases, such shifts were within about 5% of those of PySCF with all electrons, though each metal had only two or three gases. No larger cell was tried, and no second code has repeated a film.", "lab_check": "Against hydroxyls' measured O 1s shifts in eight crystalline hydroxides and oxyhydroxides, r²SCAN's were 14% (0.16 eV) off on average, mostly too small, which passes our bar of 25%. LAK's and HSE06's were 12% off. In amorphous InGaZnO₄, ZnGa₂O₄ and ZnAl₂O₄, seven separations of O 1s from a metal's line, less the same in that metal's own oxide, were 92% (0.23 eV) off in r²SCAN, which misses that bar, though the sources themselves scatter by 0.1 to 0.3 eV. The shifts of metal–metal bonds in GaSe and InSe had the right sign and were 33% too small, but are too few for a test. No shift at a vacancy or a hydride was checked.", "series": "XPS shifts: added H atoms in amorphous InGaZnO₄", "cell": {"name": "cell 3, site 145", "atoms_with_no_defect": "In24 Ga24 Zn24 O96", "side_Å": 12.92, "film's_density_g/cm³": 5.84}, "charge": "−1", "hydrogen_is": "H on metal", "atoms_within_4_Å_of_the_defect_or_described_below,_by_their_numbers_in_this_cell,_xyz_in_Å": "H 168: 0.00 0.00 0.00; Ga 45: 1.17 -0.98 -0.47; Zn 66: -1.04 0.94 -1.08; O 80: 0.08 2.45 -0.97; O 90: 2.28 -1.18 0.93; O 140: -1.58 -0.62 -2.28; O 142: 0.47 -2.64 -0.96; Zn 48: 1.35 2.52 0.41; O 164: -2.66 0.62 1.27; O 101: 2.26 -0.72 -1.98; O 145: -0.51 -1.30 2.82; Zn 68: -1.43 0.63 2.75; Zn 60: -1.45 -2.51 -1.58; O 132: -2.27 -2.59 0.10; O 115: -2.74 1.94 -1.10; O 86: 2.67 2.03 1.73; O 122: 0.41 1.13 3.70; O 151: 2.79 2.55 -0.99; In 11: -3.64 -1.19 0.88; Zn 64: -0.09 -3.95 0.54", "about_this_form": ["This form is a minimum in r²SCAN, but not in HSE06. Relaxing it in HSE06 in our DFT code led to another structure, with a move of 0.7 Å. All values here, HSE06's included, are at r²SCAN's structure.", "This form came from a search for H on metal, which usually isn't the lowest at this charge: in r²SCAN a hydroxyl beside a metal–metal bond is often lower."], "atoms": [{"line": "O 1s of atom 80", "is": "the most changed O within 4 Å", "neighbours_(and_how_many_O_each_metal_has)": "Zn at 1.88 Å (4 O), Zn at 1.89 Å (3 O), In at 2.18 Å (6 O)", "from_the_defect_Å": 2.64, "in_the_perfect_film": "Ga at 1.84 Å (4 O), Zn at 1.87 Å (4 O), Zn at 1.92 Å (4 O)", "moved_from_there_Å": 1.83, "initial-state_shift_in_r²SCAN_eV": -0.66, "of_which_the_change_from_the_perfect_film_eV": -1.03, "shift_with_the_hole_eV": {"r²SCAN": -0.81, "LAK": -0.84, "HSE06": -0.87}}, {"line": "Ga 2p of atom 45", "is": "the nearest metal to an H on metal", "neighbours": "O at 1.80, 1.86 and 1.87 Å; H at 1.60 Å; nearest metal In at 2.95 Å", "from_the_defect_Å": 1.6, "in_the_perfect_film": "O at 1.82, 1.84, 1.87 and 1.88 Å; nearest metal In at 2.98 Å", "moved_from_there_Å": 0.32, "initial-state_shift_in_r²SCAN_eV": 0.17, "of_which_the_change_from_the_perfect_film_eV": 0.23, "shift_with_the_hole_eV": {"r²SCAN": -0.03, "LAK": -0.05, "HSE06": -0.03}}], "other_atoms_within_4_Å": {"columns": "the atom (and its neighbours), its distance from the defect in Å, its initial-state shift in r²SCAN, and the change in that from the perfect film, in eV", "rows": ["Zn 66 (3 O and 1 H, was 4 O) 1.77 0.56 0.22", "O 90 (InGa2) 2.73 -0.32 -0.20", "O 140 (GaZn3) 2.84 0.46 0.00", "O 142 (InGaZn2) 2.85 0.05 0.01", "Zn 48 (4 O) 2.88 0.39 -0.07", "O 164 (InGaZn, was InGaZn2) 3.01 0.21 -0.58", "O 101 (In2Ga) 3.09 -0.06 0.04", "O 145 (Ga2Zn) 3.15 -0.32 -0.04", "Zn 68 (5 O) 3.16 -0.10 -0.14", "Zn 60 (4 O) 3.30 -0.37 -0.15", "O 132 (In2Zn, was In2Zn2) 3.44 -0.78 -0.27", "O 115 (InGaZn2) 3.54 -0.09 -0.11", "O 86 (In2Zn2) 3.78 0.39 0.10", "O 122 (InGaZn2) 3.89 0.05 0.01", "O 151 (In3Zn) 3.91 -0.38 -0.57", "In 11 (6 O) 3.93 -0.09 -0.18", "Zn 64 (4 O, was 5 O) 3.99 0.01 0.00"]}, "initial-state_shifts_in_r²SCAN_of_the_cell's_96_O": {"mean_change_from_the_perfect_film_of_the_12_within_4_Å_eV": -0.22, "greatest_eV": {"here": 0.79, "at_the_same_sites_in_the_perfect_film": 1.0}, "number_over_+0.8_eV": {"here": 0, "at_the_same_sites_in_the_perfect_film": 2}}, "rough_addition_to_the_shifts_beside_the_defect_if_it_were_alone,_with_no_background_or_free_carriers,_as_a_point_charge_in_the_film's_calculated_static_permittivity_eV": -0.2, "mean_seconds_for_one_hole_on_16_vCPUs,_with_the_last_two_starting_from_r²SCAN's_orbitals": {"the start in PBEsol": 295, "r²SCAN": 490, "LAK": 484, "HSE06": 2782}, "run_times": ["r²SCAN ground state, with core levels and field gradients, in VASP, 2 runs (168 to 169 atoms): 440 to 478 s each on 16 vCPUs (AMD EPYC).", "single points with a core hole in r²SCAN, then LAK, then HSE06, in VASP, 2 runs (169 atoms): 3,104 to 5,003 s each on 16 vCPUs (Intel Xeon).", "LAK ground state, with core levels and field gradients, in VASP (169 atoms): 637 s on 16 vCPUs (AMD EPYC).", "HSE06 ground state, with core levels and field gradients, in VASP (169 atoms): 2,485 s on 16 vCPUs (AMD EPYC)."]}